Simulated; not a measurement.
{"formula": "K2CO3", "space_group": "P2_1/c", "property": "large polarons", "method": {"name": "r²SCAN, by Fröhlich's model and Feynman's solution of it, from the band masses, the Born charges and the vibrations at Γ", "program": "dft", "known_error": "In our tests on six simple semiconductors and halides, the electrons' coupling lay within 20% of the value that follows from measurements in five (listed by Devreese, arXiv:cond-mat/0004497) and was half of it in CuCl (whose measured phonon we took from memory), and holes, edges of d or f bands and compounds of Pb, Bi or Po weren't tested."}, "notes": ["Masses are in electron masses, at the polar phonons' energy from each band edge, and α is the Fröhlich coupling. The model leaves out short-range forces, which can trap a carrier whatever its α.", "Here k is in the reciprocal vectors of the cell that is given.", "The remaining notes are on the crystal's structure and ground state.", "The gap in r²SCAN is typically 20 to 30% too narrow, by our tests."], "values": {"electron_frohlich_coupling": 4.24, "electron_polaron_binding_meV": 180, "electron_polaron_mass_m_e": 1.7, "hole_frohlich_coupling": 14.9, "hole_polaron_binding_meV": null, "hole_polaron_mass_m_e": null, "mean_longitudinal_polar_phonon_meV": 40}, "structure": {"cell": {"a": 5.636, "b": 9.784, "c": 6.839, "beta": 99.38}, "sites": [["K", "4e", 0.2362, 0.2358, 0.4698], ["K", "4e", 0.2595, 0.5824, 0.2955], ["C", "4e", 0.2524, 0.5829, 0.7483], ["O", "4e", 0.0854, 0.6377, 0.8307], ["O", "4e", 0.235, 0.0431, 0.1905], ["O", "4e", 0.4375, 0.6536, 0.7201]], "relaxed_in": "r²SCAN", "starting_structure": "a measured one from the Crystallography Open Database"}, "ground_state": {"method": "r²SCAN", "program": "dft", "energy_above_hull_meV_per_atom": 0, "magnetic_order": "none"}, "notes_on_the_results": {"notes": ["ε∞ is 2.29 and ε₀ is 6.17, and 1/ε∞ − 1/ε₀, as a mean over directions, is 0.276. The longitudinal polar modes that screen most lie between 32 and 184 meV. One mean stands for them only roughly.", "Electrons, at Γ: the conductivity mass is 0.62, and α uses ⟨√m⟩² = 0.62. Summed over the polar modes, α is 4.24, and with a mean phonon of 40 meV the length √(ħ/2mω) is 12.4 Å. The polaron is bound by 180 meV, and its mass is 1.7.", "Holes, at the zone-boundary point k = (0, 0, 0.5): the conductivity mass is 5.7, and α uses ⟨√m⟩² = 6.9, over 2 bands. Summed over the polar modes, α is 14.89, and with a mean phonon of 38 meV the length √(ħ/2mω) is 3.8 Å. The polaron is bound by 1000 meV, and its mass is 13000. With the band's anisotropy, the coupling is taken to add to the polaron's mass as α = 19.17 would in a round band. The bands' mixing, which is left out, would make the polaron heavier. By direction and band, the masses run from about 2.1 to 79 or more, so one mass stands for them only roughly. The polaron's binding and mass count as no value, since so strongly coupled a carrier may well trap itself and hop, which a large polaron's model doesn't describe."]}, "run_times": {"this_property": ["r²SCAN DFPT Γ-point phonons, permittivity and Born charges with their ground state (24 atoms, 24 k-points, further k-points of its own for the field's response): 64 s on 16 vCPUs (Intel Xeon).", "r²SCAN single point with band energies, 2 runs (24 atoms, 24 k-points, bands at 105 k-points): 24 to 25 s each on 16 vCPUs (Intel Xeon).", "r²SCAN single point with band energies (24 atoms, 24 k-points, bands at 10 k-points): 19 s on 4 vCPUs (Intel Xeon).", "Together these used 31 vCPU-minutes."]}}